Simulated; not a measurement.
{"formula": "C12H32Er2O22", "space_group": "P-1", "property": "effective masses", "method": {"name": "r²SCAN+rVV10 without spin–orbit coupling or phonons, as the bare bands' conductivity masses, averaged over each edge's carriers at 300 K", "program": "Our DFT code and BoltzTraP2 26.3.1"}, "notes": ["A carrier's mass is the harmonic mean over directions.", "The distance to the next band is the least at one k-point, among the states within 0.1 eV of the edge.", "A density-of-states mass gives the effective density of states at 300 K, and can lie under the conductivity mass where a band isn't parabolic.", "Real 4f levels, which are left out, can lie within the gap, and then take the place of a band edge.", "Coordinates of k are in the reciprocal axes of the conventional cell.", "The remaining notes are on the crystal's structure and ground state.", "Er is calculated as trivalent, with its 4f electrons held in the core, so their moment and levels are left out. Its PAW file is pslibrary's, regenerated with an added f projector that was set by agreement with VASP.", "The gap in r²SCAN+rVV10 is usually too narrow, but the 4f levels that are left out, above all Pr's and Tb's, can really lie inside a wide gap, and make the real one narrower still."], "caution": "Some of these results are doubtful; see the notes after them.", "structure": {"cell": {"a": 6.387, "b": 9.5, "c": 10.3, "alpha": 78.86, "beta": 89.77, "gamma": 69.86}, "sites": [["Er", "2i", 0.1178, 0.3739, 0.1795], ["H", "2i", -0.0248, 0.1638, 0.3734], ["H", "2i", 0.1274, 0.2179, 0.4603], ["H", "2i", 0.0931, 0.8539, 0.1535], ["H", "2i", 0.102, 0.2993, 0.6418], ["H", "2i", 0.2038, 0.0105, 0.626], ["H", "2i", 0.2351, 0.9825, 0.9563], ["H", "2i", 0.2821, 0.5113, 0.5701], ["H", "2i", 0.3548, 0.1841, 0.6358], ["H", "2i", 0.3203, 0.685, 0.1644], ["H", "2i", 0.345, 0.4559, 0.8924], ["H", "2i", 0.3058, 0.9131, 0.4277], ["H", "2i", 0.3411, 0.9869, 0.2855], ["H", "2i", 0.3551, 0.5728, 0.7638], ["H", "2i", 0.3624, 0.839, 0.6476], ["H", "2i", 0.3174, 0.6582, 0.4514], ["H", "2i", 0.4413, 0.9062, 0.0874], ["C", "2i", 0.0857, 0.7323, 0.0018], ["C", "2i", 0.2119, 0.7843, 0.0938], ["C", "2i", 0.2924, 0.4744, 0.3764], ["C", "2i", 0.3439, 0.8753, 0.0178], ["C", "2i", 0.3746, 0.5335, 0.4834], ["C", "2i", 0.4949, 0.2124, 0.0695], ["O", "2i", 0.0389, 0.8004, 0.8832], ["O", "2i", 0.0239, 0.6174, 0.0444], ["O", "2i", 0.084, 0.2173, 0.3679], ["O", "2i", 0.0865, 0.5278, 0.3392], ["O", "2i", 0.194, 0.2027, 0.6177], ["O", "2i", 0.2281, 0.9134, 0.5982], ["O", "2i", 0.265, 0.5142, 0.8058], ["O", "2i", 0.3644, 0.8887, 0.3437], ["O", "2i", 0.4242, 0.3584, 0.0434], ["O", "2i", 0.4227, 0.3722, 0.3204], ["O", "2i", 0.4202, 0.144, 0.1657]], "relaxed_in": "r²SCAN+rVV10", "starting_structure": "a measured one from the Crystallography Open Database"}, "values": {"electron_mass_mₑ": 5.1, "electron_masses_by_direction_mₑ": {"at 21° from [101]": 3.2, "at 7° from [10−1]": 5.3, "at 5° from the normal to the ac plane": 11}, "electron_mass_within_layers_mₑ": 4.0, "electron_density_of_states_mass_mₑ": 4.2, "effective_density_of_conduction_states_at_300_K_per_cm3": 2.2e+20, "conduction_bottom_at": "zone-boundary point k = (0, 0.5, 0.5)", "distance_to_the_next_conduction_band_eV": 0.0, "hole_mass_mₑ": 6.7, "hole_masses_by_direction_mₑ": {"at 10° from [111]": 2.8, "at 28° from the normal to the bc plane": 16, "at 5° from [01−1]": 36}, "hole_mass_within_layers_mₑ": 5.4, "hole_density_of_states_mass_mₑ": 7.7, "effective_density_of_valence_states_at_300_K_per_cm3": 5.3e+20, "valence_top_at": "zone-boundary point k = (0.5, 0.5, 0)", "distance_to_the_next_valence_band_eV": 0.01}, "ground_state": {"method": "r²SCAN+rVV10", "program": "our DFT code", "energy_above_hull_meV_per_atom": 56, "magnetic_order_without_4f_moments": "none"}, "notes_on_the_results": {"notes": ["The remaining notes are on the crystal's structure and ground state.", "Its volume ends 8% smaller than in the measured structure from which it began. The calculation leaves out thermal and zero-point expansion."], "on_the_method": {"known_error": "We have no test on bands as narrow as its electrons' and holes', whose masses depend strongly on the functional, and whose real carriers often hop as small polarons."}}, "run_times": {"this_property": ["Our DFT code, r²SCAN+rVV10 single point with band energies, 5 runs (68 atoms, 16 k-points): from 22 s (bands at 58 k-points) to 96 s (bands at 320 k-points) on 16 vCPUs (AMD EPYC), summing to 4.5 min.", "BoltzTraP2, band interpolation and Boltzmann transport (68 atoms, 14 bands, 465 irreducible k-points): 7 s on 4 vCPUs (Intel Xeon).", "Together these used 73 vCPU-minutes."]}}